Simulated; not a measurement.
{"formula": "Cs2CdP2O7", "space_group": "Pnma", "property": "electronic permittivity and Born charges", "method": {"name": "HSE06 perturbation theory, with the ions held, on the structure from r²SCAN", "program": "dft", "known_error": "In our tests of HSE06 on 19 crystals without moments, the electronic permittivity was typically 2% from the measured one, and at worst 35% too low."}, "notes": ["The indices and the reflectance, at normal incidence, hold well below the gap and above the vibrations, and the polarisability is by Clausius and Mossotti's relation. A single permittivity is a mean over directions, and the single index and the reflectance follow from the mean electronic permittivity. The principal indices are listed lowest first, and the birefringence is their spread.", "Tensors have x along a and y in the plane of a and b, and a Born tensor is that of the atom at its site's listed position, with a row for each direction of the field. An element's sites are numbered in the structure's order.", "The structure's stability wasn't tested in HSE06.", "The remaining notes are on the crystal's structure and ground state.", "The gap in r²SCAN is typically 20 to 30% too narrow, by our tests."], "structure": {"cell": {"a": 16.369, "b": 5.532, "c": 10.029}, "sites": [["Cs", "4c", 0.0777, 0.25, 0.1468], ["Cs", "4c", 0.3926, 0.25, 0.0331], ["Cd", "4c", 0.3094, 0.25, 0.3911], ["P", "4c", 0.0893, 0.25, 0.7659], ["P", "4c", 0.2679, 0.25, 0.7331], ["O", "4c", 0.024, 0.25, 0.6604], ["O", "4c", 0.1748, 0.25, 0.6775], ["O", "4c", 0.3204, 0.25, 0.6082], ["O", "8d", 0.0916, 0.021, 0.8502], ["O", "8d", 0.2196, 0.5219, 0.3157]], "relaxed_in": "r²SCAN", "starting_structure": "a calculated one from the Materials Project"}, "values": {"electronic_permittivity": 2.41, "refractive_index": 1.55, "principal_refractive_indices": [1.545, 1.551, 1.566], "birefringence": 0.021, "reflectance_below_the_gap": 0.047, "electronic_polarisability_Å3_per_formula_unit": 17.4, "electronic_permittivity_tensor": [[2.39, 0, 0], [0, 2.45, 0], [0, 0, 2.41]], "born_charges_e": [{"site": "Cs1", "mean": 1.33, "tensor": [[1.48, 0, 0.03], [0, 1.33, 0], [-0.01, 0, 1.19]]}, {"site": "Cs2", "mean": 1.34, "tensor": [[1.28, 0, -0.02], [0, 1.25, 0], [0.04, 0, 1.48]]}, {"site": "Cd", "mean": 2.34, "tensor": [[2.06, 0, -0.07], [0, 2.71, 0], [0.1, 0, 2.26]]}, {"site": "P1", "mean": 3.21, "tensor": [[3.16, 0, 0.12], [0, 3.55, 0], [0.14, 0, 2.92]]}, {"site": "P2", "mean": 3.32, "tensor": [[3.25, 0, -0.13], [0, 3.38, 0], [-0.57, 0, 3.32]]}, {"site": "O1", "mean": -1.58, "tensor": [[-1.8, 0, -0.74], [0, -1.31, 0], [-0.55, 0, -1.63]]}, {"site": "O2", "mean": -1.7, "tensor": [[-2.81, 0, 0.15], [0, -1.09, 0], [0.26, 0, -1.2]]}, {"site": "O3", "mean": -1.7, "tensor": [[-1.38, 0, 0.66], [0, -1.21, 0], [0.61, 0, -2.52]]}, {"site": "O4", "mean": -1.64, "tensor": [[-1.32, 0.15, -0.06], [0.2, -2.17, 0.5], [-0.06, 0.46, -1.43]]}, {"site": "O5", "mean": -1.64, "tensor": [[-1.3, 0.06, 0], [0.11, -2.14, 0.54], [-0.06, 0.53, -1.48]]}]}, "ground_state": {"method": "r²SCAN", "program": "dft", "energy_above_hull_meV_per_atom": 0, "magnetic_order": "none"}, "run_times": {"this_property": ["HSE06 single point (48 atoms, 4 k-points): 39 s on 16 vCPUs (Intel Xeon).", "HSE06 DFPT permittivity and Born charges with their ground state (48 atoms, 4 k-points, further k-points of its own for the field's response): 6.7 min on 32 vCPUs (Intel Xeon).", "Together these used 3.7 vCPU-hours."]}}